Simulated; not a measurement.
{"formula": "K3La3ZrS8", "space_group": "R-3m", "property": "spin–orbit splittings at the band edges", "method": {"name": "r²SCAN with spin–orbit coupling", "program": "dft", "known_error": "In our tests on 11 semiconductors with no atom heavier than tellurium, r²SCAN's split-off energies were typically 5% under the measured ones (in Carrier and Wei, arXiv:cond-mat/0403409), while its gaps are usually too narrow, and its spin splittings have had only one test against measurement (Sakano et al., arXiv:1205.3005)."}, "notes": ["The bands, and so the gap, were made self-consistent with spin–orbit coupling, with no atom moved.", "The crystal has an inversion, which with time reversal keeps every level twofold, so no band's spins are split.", "The remaining notes are on the crystal's structure and ground state.", "The gap in r²SCAN+rVV10 is typically 20 to 30% too narrow, by our tests."], "values": {"r²SCAN_gap_without_the_coupling_eV": 2.46, "r²SCAN_gap_with_the_coupling_eV": 2.42, "valence_top_at": "Γ", "conduction_bottom_at": "Γ", "valence_spin_splitting_meV": 0, "valence_spin_splitting_coefficient_α_eV_Å": 0, "conduction_spin_splitting_meV": 0, "conduction_spin_splitting_coefficient_α_eV_Å": 0}, "structure": {"cell": {"a": 8.303, "c": 22.014}, "sites": [["K", "9d", 0.5, 0, 0.5], ["La", "9e", 0.5, 0, 0], ["Zr", "3a", 0, 0, 0], ["S", "6c", 0, 0, 0.262], ["S", "18h", 0.1514, 0.8486, 0.0656]], "relaxed_in": "r²SCAN+rVV10", "starting_structure": "a calculated one from the Alexandria database"}, "ground_state": {"method": "r²SCAN+rVV10", "program": "dft", "energy_above_hull_meV_per_atom": 34, "magnetic_order": "none"}, "notes_on_the_results": {"notes": ["Without the coupling, neither edge is a threefold level that lies clear of the other bands, so no split-off energy is given."]}, "run_times": {"this_property": ["r²SCAN single point, 2 runs (15 atoms): 11 s (25 k-points) and 13 s (108 k-points) on 4 vCPUs (AMD EPYC).", "r²SCAN single point with band energies (15 atoms, 25 k-points, bands at 35 k-points): 8 s on 16 vCPUs (AMD EPYC).", "r²SCAN single point with band energies (15 atoms, 25 k-points, bands at 3 k-points): 7 s on 4 vCPUs (AMD EPYC).", "r²SCAN+SOC single point with band energies (15 atoms, 25 k-points, with a search for the band edges over many further k-points): 13 s on 16 vCPUs (AMD EPYC).", "Together these used 7.7 vCPU-minutes."]}}